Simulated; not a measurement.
{"formula": "CrTiN", "space_group": "P4/nmm", "property": "altermagnetism and spin splitting", "method": {"name": "r²SCAN", "program": "dft", "known_error": "Its classing of a given order agreed with a second analysis for all 137 antiferromagnets in our tests, so it is as sure as the calculated order and structure."}, "notes": ["In the calculated order, spins are opposed in all of the Cr–Cr pairs at 2.45 Å and in none at 2.99 Å. The real crystal's pattern can be another.", "The remaining notes are on the crystal's structure and ground state.", "r²SCAN can give a metal moments that are too large, or that the real one lacks, and can choose the wrong order.", "r²SCAN puts the magnetic metals Cr, Fe and Co too low in energy beside many of their compounds, so this crystal's energy above the hull may be too high."], "structure": {"origin_choice": 2, "cell": {"a": 2.991, "c": 7.201}, "sites": [["Cr", "2c", 0.25, 0.25, 0.0856], ["Ti", "2c", 0.25, 0.25, 0.6436], ["N", "2c", 0.25, 0.25, 0.3581]], "relaxed_in": "r²SCAN", "starting_structure": "a calculated one from the Alexandria database"}, "values": {"is_altermagnet": false, "largest_spin_moment_within_a_sphere_μB": 1.82}, "ground_state": {"method": "r²SCAN", "program": "dft", "energy_above_hull_meV_per_atom": 58, "magnetic_order": "antiferromagnetic"}, "notes_on_the_results": {"notes": ["It isn't an altermagnet, since a translation takes one spin's atoms to the other's, which makes the two spins' bands the same at every k-point. None of the orders that were searched is one."]}}